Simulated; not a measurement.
{"formula": "Ba4CaZr5O15", "space_group": "P4/mmm", "property": "Bader charges", "method": {"name": "r²SCAN, with Bader's analysis of the density", "program": "our DFT code", "known_error": "In our tests on over 100 crystals, our DFT code's and VASP's mean charges of an element differed by 0.01 e in the median, and by about 0.3 e at most, in perchlorates, where our DFT code's match a calculation with all the electrons."}, "notes": ["A Bader charge is not an oxidation state: in a salt it's usually smaller, and in an alloy it also counts how the atoms share the space.", "Our own script averages the atoms' charges, and gives any maximum of the density on a bond between two like atoms of a non-metal or metalloid to those atoms.", "The remaining notes are on the crystal's structure and ground state.", "The gap in r²SCAN is typically 20 to 30% too narrow, by our tests."], "caution": "The crystal's structure or ground state is in some doubt; see the notes after the results.", "values": {"mean_charges_e": {"Ba": 1.58, "Ca": 1.67, "Zr": 2.65, "O": -1.41}, "mean_basin_volumes_Å3": {"Ba": 22.6, "Ca": 14.0, "Zr": 9.8, "O": 14.2}}, "structure": {"cell": {"a": 4.187, "c": 20.93}, "sites": [["Ba", "2g", 0, 0, 0.1975], ["Ba", "2g", 0, 0, 0.3993], ["Ca", "1a", 0, 0, 0], ["Zr", "1d", 0.5, 0.5, 0.5], ["Zr", "2h", 0.5, 0.5, 0.0968], ["Zr", "2h", 0.5, 0.5, 0.2986], ["O", "1c", 0.5, 0.5, 0], ["O", "2e", 0, 0.5, 0.5], ["O", "2h", 0.5, 0.5, 0.1981], ["O", "2h", 0.5, 0.5, 0.3993], ["O", "4i", 0, 0.5, 0.0946], ["O", "4i", 0, 0.5, 0.2984]], "relaxed_in": "r²SCAN", "starting_structure": "a calculated one from the Materials Project"}, "ground_state": {"method": "r²SCAN", "program": "our DFT code", "energy_above_hull_meV_per_atom": 40, "magnetic_order": "none"}, "notes_on_the_results": {"notes": ["The remaining notes are on the crystal's structure and ground state.", "Another structure of this formula, one from the Materials Project in space group I-42m, lies 11 meV per atom below the crystal."]}, "run_times": {"this_property": ["Our DFT code, r²SCAN single point with Bader charges (25 atoms, 98 k-points): 52 s on 4 vCPUs (Intel Xeon)."]}}